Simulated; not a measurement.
{"material": "A monolayer of SiGeSeTe (Si and Se above, Ge and Te below), of SnS's type", "series": ["Monolayers of SnS's type, with X and Se above, Ge and Te below: the element X changes", "Monolayers of SnS's type, with Si and Se above, X and Te below: the element X changes", "Monolayers of SnS's type, with Si and X above, Ge and Te below: the element X changes", "Monolayers of SnS's type, with Si and Se above, Ge and X below: the element X changes"], "method": "Plane-wave PAW DFT in VASP, with static nuclei and a dipole correction, for a free-standing layer. It's relaxed in r²SCAN+rVV10 at 600 eV and 10×10 k-points, and everything is relaxed again in each of r²SCAN, PBEsol and LDA. In PBEsol and LDA, in which some of its forms have small gaps, the energies of its path and forms are instead from single points on those structures, with 20×20 k-points. The polar form's lattice is relaxed. HSE06 gives single points on the r²SCAN+rVV10 structures, at 350 eV and 8×8 k-points. Levels are generalised Kohn–Sham ones, on the mesh and the lines of symmetry, or for HSE06 on its mesh and at the main method's edges and valleys. Spin–orbit coupling is left out unless it's named, and starts with spin were tried in r²SCAN+rVV10. The layer's type of structure is assumed, and it may never have been made in that form. The polar form is tested by shaking it and relaxing it again without symmetry, in one cell. A reversal is the same in every cell, on the polar form's lattice. Its path is a climbing-image elastic band without symmetry, by way of the lowest of several forms that lie midway between the polarities. Any other of those that lies under that band's top gets a band too, and the lowest top, to within 1%, is the barrier. It's tested for a lower way beside it, by its curvatures or, if it's a midway form, by a shake. HSE06's barrier is only the highest of its energies at the summits and wells of r²SCAN+rVV10's path, and not its own saddle's. Real layers switch by nuclei and moving walls, so the barrier gives no coercive field or Curie temperature. The FFT grids are set by hand, so that compared runs share them, and VASP warns wherever one is under its accurate size.", "definitions": "The layer has two puckered planes, in a rectangular cell of 4 atoms. Its polar shift is the metals' along x (armchair), against the chalcogens that they face across the layer. The polarisation is the dipole per area, from Berry phases on the straight way from no shift, and the effective charge is a metal's share of that dipole over the shift. The potential's step is the electrostatic potential in the vacuum above less that below, and so is positive where the dipole points up. An electron's vacuum level is that much higher below than above. The barrier is the top of the path over the polar form, with that form's lattice held. A free lattice could instead turn its polar axis by way of the form with the shift along the diagonal, which lies far lower.", "known_errors": ["Against measurements, r²SCAN+rVV10's mean absolute error, as a share of their mean, is 0.4% for lattice constants (16 values; 8% in changes between like cases, with 15 of 16 the right way; mark met); 21% for polar displacements in the types of NbOI₂ and CuInP₂S₆ (8 values, mostly too low; 33% in changes between like cases, with 5 of 5 the right way; mark missed); 5% for the metals' pairing in NbOI₂'s type (3 values, mostly too high; 16% in changes between like cases, with 3 of 3 the right way; mark met); and it's right on whether one cell is polar, antipolar or centred for 17 of 17 compounds (mark met). The marks are our own, and were set beforehand. Nearly all those measurements are of bulk crystals, and some at room temperature. They don't include the lattices of SnS, SnSe, GeS or GeSe, on which the methods differ far more.", "Polarisations and barriers weren't checked against measurements. In an early sample of these monolayers, r²SCAN+rVV10's barriers differ from the RPA's by 4.6% (4 cases, mostly above, and 8% at worst). A barrier depends steeply on the lattice. Repeats with other shakes and four times the search found no lower form, and moved the relaxed barriers by up to 0.2 meV a cell in SnS, GeSe and In₂Se₃, and 2.5 meV (0.9%) in CuInP₂S₆.", "In an early sample, Quantum ESPRESSO differs from VASP by 0.1% (2 cases, mostly below, and 0.8% at worst) in the polarisation, and 3.0% (2 cases, and 47% at worst) in the barrier. Each such percentage is the sum of the differences' sizes over the sum of the values'. A later case can differ by more than the sample's worst.", "Band edges and gaps weren't checked against measurements. These methods' gaps, HSE06's included, are usually under a free layer's quasiparticle gap."], "doubts": ["Some of these results are doubtful; see the notes after them."], "verdict": {"r²SCAN+rVV10": "The polar form is a local minimum.", "r²SCAN": "The polar form is a local minimum.", "PBEsol": "The polar form is a local minimum.", "LDA": "The polar form is a local minimum.", "methods_agree_on_whether_it_has_a_stable_polar_form": "yes", "lower_forms": "Another form, listed below or met on the path of reversal, lies under it by at least 394 meV a cell in r²SCAN+rVV10, 267 meV a cell in r²SCAN, 328 meV a cell in PBEsol and 298 meV a cell in LDA."}, "form_relaxed_from_a_polar_start": {"r²SCAN+rVV10": {"lattice_A": [4.679, 3.872], "thickness_A": 2.6, "polar_shift_A": 0.568}, "r²SCAN": {"lattice_A": [4.935, 3.818], "thickness_A": 2.58, "polar_shift_A": 0.694}, "PBEsol": {"lattice_A": [4.221, 3.989], "thickness_A": 2.78, "polar_shift_A": 0.322}, "LDA": {"lattice_A": [4.174, 3.966], "thickness_A": 2.77, "polar_shift_A": 0.308}, "r²SCAN+rVV10_bonds_A": ["Ge: 1 Se at 2.51, 2 Te at 2.73, 2 Te at 3.37", "Si: 2 Se at 2.53, 1 Te at 2.67, 2 Se at 3.62"], "polarisation_pC_per_m": {"r²SCAN+rVV10": 507.0, "r²SCAN": 537.0, "PBEsol": 366.0, "LDA": 367.0, "HSE06": 501.0}, "effective_charge_e": {"r²SCAN+rVV10": 5.1, "r²SCAN": 4.6, "PBEsol": 6.0, "LDA": 6.2, "HSE06": 5.0}, "potential's_step_V": {"r²SCAN+rVV10": -0.439, "r²SCAN": -0.47, "PBEsol": -0.35, "LDA": -0.322, "HSE06": -0.434}, "gap_eV": {"r²SCAN+rVV10": 1.021, "r²SCAN": 1.446, "PBEsol": 0.522, "PBEsol with spin–orbit coupling": 0.49, "LDA": 0.471, "HSE06": 1.309}, "valence_and_conduction_edges_against_the_vacuum_above_eV": {"r²SCAN+rVV10": [-4.827, -3.806], "r²SCAN": [-5.228, -3.782], "PBEsol": [-4.291, -3.769], "PBEsol with spin–orbit coupling": [-4.272, -3.781], "LDA": [-4.395, -3.925], "HSE06": [-4.947, -3.638]}, "their_places": {"r²SCAN+rVV10": ["0.76 of the way from Γ to X", "0.06 of the way from Y to S"], "PBEsol with spin–orbit coupling": ["0.74 of the way from Γ to X", "0.15 of the way from X to S"], "HSE06": ["0.76 of the way from Γ to X", "0.06 of the way from Y to S"]}}, "other_forms'_energies_on_that_lattice_meV_per_cell": {"with no polar shift": {"r²SCAN+rVV10": 603.99, "r²SCAN": 950.26, "PBEsol": 123.56, "LDA": 108.3, "HSE06": 630.26}, "with the shift turned along y": {"r²SCAN+rVV10": 533.27, "r²SCAN": 853.48, "PBEsol": 78.8, "LDA": 67.92}, "with the cell's two metals shifted opposite ways": {"r²SCAN+rVV10": 239.98, "r²SCAN": 282.0, "PBEsol": "relaxes to the polar form", "LDA": "relaxes to the polar form"}, "relaxed from a start with the two planes slid opposite ways, and the metals close together between the chalcogens": {"r²SCAN+rVV10": -394.14, "r²SCAN": -267.07, "PBEsol": -327.67, "LDA": -298.32}}, "other_forms'_energies_on_their_own_lattices_meV_per_cell": {"with no polar shift": {"r²SCAN+rVV10": 208.46, "r²SCAN": 253.29, "PBEsol": 78.77, "LDA": 71.44}, "with the shift along the diagonal": {"r²SCAN+rVV10": 74.93, "r²SCAN": 104.35, "PBEsol": 20.33, "LDA": 18.16}}, "reversal_with_the_lattice_held": {"barrier_meV_per_cell": {"r²SCAN+rVV10": 513.95, "r²SCAN": 747.03, "PBEsol": 78.83, "LDA": 68.09, "HSE06": 533.84}, "methods_agree_that_the_top_is_above_the_polar_form": "yes", "route": {"r²SCAN+rVV10": "Relaxed along its whole length. At its top the upper and lower metals' shifts are 0.00 and −0.21 Å along x, and their mean is 0.29 Å along y.", "r²SCAN": "Relaxed along its whole length. At its top the upper and lower metals' shifts are −0.12 and −0.27 Å along x, and their mean is 0.37 Å along y.", "PBEsol": "Relaxed along its whole length. At its top the shift is turned along y.", "LDA": "Relaxed along its whole length. At its top the shift is turned along y."}, "r²SCAN+rVV10_path": {"distance_over_all_atoms_A": [0.0, 0.19, 0.43, 0.61, 0.83, 1.04, 1.24, 1.43, 1.64, 1.84], "energy_meV_per_cell": [0.0, 75.0, 257.2, 326.3, 451.0, 513.9, 420.7, 247.7, 71.9, 0.0], "polar_shift_A": [0.57, 0.46, 0.29, 0.15, 0.05, -0.11, -0.26, -0.39, -0.49, -0.57], "bonds_at_the_top_A": ["Ge: 1 Se at 2.46, 1 Te at 2.82, 1 Te at 2.86, 1 Te at 3.26, 1 Te at 3.29", "Si: 1 Te at 2.63, 1 Se at 2.66, 1 Se at 2.79, 1 Se at 3.36, 1 Se at 3.46"], "largest_force_left_at_the_top_eV_per_A": 0.014}}, "other_forms_in_larger_cells": {"search": "The learned potential PET-MAD relaxed 96 shaken starts in cells of 1×1, 2×1, 1×2, 3×1 and 2×2, on the polar form's lattice. r²SCAN+rVV10 then roughly relaxed its lowest other forms, which can lead back to one that is listed above.", "r²SCAN+rVV10": [{"cell": "2×2", "energy_over_the_polar_form_meV_per_cell": -154.0, "space_group_within_0.1_A": "P1", "size_of_its_step_V": 0.48, "thickness_A": 3.76}, {"cell": "2×2", "energy_over_the_polar_form_meV_per_cell": -39.0, "space_group_within_0.1_A": "P1", "size_of_its_step_V": 0.22, "thickness_A": 3.52}]}, "r²SCAN+rVV10_structure_relaxed_from_a_polar_start": {"cell_A": [[4.6791, 0.0, 0.0], [0.0, 3.8719, 0.0], [0.0, 0.0, 17.0]], "fractional_positions": {"Si": "0.1276 0.0000 0.5765", "Ge": "0.5846 0.5000 0.4294", "Se": "0.4743 0.5000 0.5738", "Te": "0.9953 0.0000 0.4238"}}, "notes_on_the_results": {"doubts": ["In r²SCAN+rVV10, r²SCAN, PBEsol and LDA the Berry phase can't be followed from no shift, as when the gap closes on the way. A polarisation is then given only if its last points are smooth, on the smallest branch that points the way in which it grows.", "In r²SCAN+rVV10, r²SCAN, PBEsol and LDA the gap closes with no polar shift or at the top, so those energies depend more on the k-mesh.", "In PBEsol and LDA the form with slid planes has little or no gap, so its energy depends more on the k-mesh."]}, "run_times": ["r²SCAN+rVV10 relaxation in VASP, 11 runs (4 atoms): 143 to 1,833 s each on 16 vCPUs (AMD EPYC, Intel Xeon).", "r²SCAN+rVV10 single point and bands in VASP (4 atoms): 122 s on 32 vCPUs (Intel Xeon).", "r²SCAN+rVV10 relaxation in VASP (4 atoms): 892 s on 8 vCPUs (AMD EPYC).", "r²SCAN+rVV10 elastic band in VASP, 2 runs (4 atoms): 498 to 1,997 s each on 32 vCPUs (AMD EPYC).", "r²SCAN+rVV10 Berry phases in VASP (4 atoms): 395 s on 32 vCPUs (AMD EPYC).", "r²SCAN relaxation in VASP, 11 runs (4 atoms): 116 to 1,840 s each on 16 vCPUs (AMD EPYC, Intel Xeon).", "r²SCAN single point and bands in VASP (4 atoms): 227 s on 32 vCPUs (AMD EPYC).", "r²SCAN relaxation in VASP (4 atoms): 486 s on 8 vCPUs (AMD EPYC).", "r²SCAN elastic band in VASP, 3 runs (4 atoms): 1,804 to 1,931 s each on 32 vCPUs (AMD EPYC).", "r²SCAN Berry phases in VASP (4 atoms): 488 s on 32 vCPUs (AMD EPYC).", "PBEsol relaxation in VASP, 9 runs (4 atoms): 94 to 663 s each on 8 vCPUs (AMD EPYC, Intel Xeon).", "PBEsol single point and bands in VASP (4 atoms): 89 s on 16 vCPUs (AMD EPYC).", "PBEsol single point and bands with spin–orbit coupling in VASP (4 atoms): 404 s on 32 vCPUs (AMD EPYC).", "PBEsol relaxation in VASP, 2 runs (4 atoms): 317 to 569 s each on 16 vCPUs (AMD EPYC, Intel Xeon).", "PBEsol elastic band in VASP (4 atoms): 893 s on 32 vCPUs (AMD EPYC).", "PBEsol Berry phases in VASP (4 atoms): 287 s on 16 vCPUs (AMD EPYC).", "PBEsol single points in VASP, 9 runs (4 atoms): 80 to 318 s each on 16 vCPUs (AMD EPYC, Intel Xeon).", "PBEsol single points in VASP, 9 runs (4 atoms): 64 to 107 s each on 32 vCPUs (AMD EPYC, Intel Xeon).", "LDA relaxation in VASP, 9 runs (4 atoms): 90 to 776 s each on 8 vCPUs (AMD EPYC, Intel Xeon).", "LDA single point and bands in VASP (4 atoms): 80 s on 16 vCPUs (AMD EPYC).", "LDA relaxation in VASP, 2 runs (4 atoms): 324 to 455 s each on 16 vCPUs (AMD EPYC).", "LDA elastic band in VASP (4 atoms): 1,283 s on 32 vCPUs (AMD EPYC).", "LDA Berry phases in VASP (4 atoms): 276 s on 16 vCPUs (AMD EPYC).", "LDA single points in VASP, 9 runs (4 atoms): 43 to 304 s each on 16 vCPUs (AMD EPYC, Intel Xeon).", "LDA single points in VASP, 9 runs (4 atoms): 63 to 208 s each on 32 vCPUs (AMD EPYC, Intel Xeon).", "HSE06 single point in VASP, 3 runs (4 atoms): 378 to 731 s each on 32 vCPUs (AMD EPYC).", "r²SCAN+rVV10 single points with spin in VASP, 2 runs (4 atoms): 568 to 771 s each on 16 vCPUs (AMD EPYC, Intel Xeon).", "HSE06 Berry phases in VASP (4 atoms): 451 s on 16 vCPUs (AMD EPYC).", "a search for other forms with the learned potential PET-MAD (16 atoms): 79 s on 16 vCPUs (AMD EPYC).", "r²SCAN+rVV10 relaxation in VASP, 2 runs (16 atoms): 862 to 1,013 s each on 32 vCPUs (AMD EPYC, Intel Xeon).", "r²SCAN+rVV10 single points in VASP (16 atoms): 197 s on 32 vCPUs (AMD EPYC)."]}